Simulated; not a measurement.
{"formula": "BaAlSi5O2N7", "space_group": "P1", "property": "orbital make-up of the electronic states", "method": {"name": "r²SCAN, with Löwdin's projections of the states", "program": "our DFT code", "known_error": "In our tests on 61 crystals, our DFT code and VASP agreed within 0.05 eV on a centre and 1 point on a share nine times in ten, but another choice of orbitals often changes a share by 10 to 60% of itself, and typically moves a centre by 0.1 eV, or by 0.3 for an early metal's d and 0.7 for a metal's p."}, "notes": ["Our DFT code projects the states on free atoms' orbitals, made orthogonal by Löwdin's method, and our own script averages over energy, so counts and shares are approximate.", "A shell's centre is the mean energy of the middle 80% of its filled states, over all its element's atoms, and its marks are the means around their 10% and 90% points. Its count includes its share of the bonds, so a formally empty shell has one too.", "What a shell has below the lowest energy that is counted, as in the 2s bands of N, O and F, is left out, so its count can be short.", "Energies are from the valence-band top, and states are counted down to −12 eV, or −17 for Ba 5p. A shell may have gaps between its marks, so its centre is a mean and needn't be a level. Weight in a distant band can pull a mark far out, and the centre too.", "The shares of the highest filled and the lowest empty state are means over any states that are degenerate with them. Those within 0.3 eV can differ, since a flatter band nearby can outweigh that state.", "The empty d shell of Ba is projected on for the shares, and not for the counts.", "The d shell of Ba is wide enough to take in part of the neighbours' states, so its weight in the filled states can be too high.", "These states are calculated without spin–orbit coupling, which would split Ba 5p.", "The remaining notes are on the crystal's structure and ground state.", "The gap in r²SCAN is typically 20 to 30% too narrow, by our tests."], "caution": "Some of these results are doubtful; see the notes after them.", "structure": {"cell": {"a": 4.897, "b": 6.78, "c": 6.821, "alpha": 74.51, "beta": 69.67, "gamma": 69.05}, "sites": [["Ba", "1a", 0, 0, 0], ["Al", "1a", 0.6222, 0.5063, 0.1564], ["Si", "1a", 0.1222, 0.3089, 0.3432], ["Si", "1a", 0.2879, 0.8325, 0.4861], ["Si", "1a", 0.3041, 0.4394, 0.8636], ["Si", "1a", 0.6166, 0.1175, 0.5443], ["Si", "1a", 0.792, 0.632, 0.6676], ["O", "1a", 0.4166, 0.7503, 0.2563], ["O", "1a", 0.8739, 0.4753, 0.4996], ["N", "1a", 0.0155, 0.0753, 0.4591], ["N", "1a", 0.0393, 0.4202, 0.1075], ["N", "1a", 0.115, 0.6594, 0.6928], ["N", "1a", 0.4388, 0.1998, 0.7807], ["N", "1a", 0.4883, 0.2759, 0.3293], ["N", "1a", 0.5721, 0.5298, 0.8965], ["N", "1a", 0.5716, 0.8688, 0.5577]], "relaxed_in": "r²SCAN", "starting_structure": "a calculated one from the Materials Project"}, "values": {"filled_shells": {"Ba 5p": {"electrons_per_atom": 6.0, "centre_eV": -12.06, "lower_mark_eV": -12.2, "upper_mark_eV": -11.9}, "Al 3p": {"electrons_per_atom": 0.8, "centre_eV": -4.13, "lower_mark_eV": -6.9, "upper_mark_eV": -1.9}, "Si 3p": {"electrons_per_atom": 1.1, "centre_eV": -5.06, "lower_mark_eV": -7.7, "upper_mark_eV": -2.4}, "O 2p": {"electrons_per_atom": 5.2, "centre_eV": -4.32, "lower_mark_eV": -8.0, "upper_mark_eV": -2.0}, "N 2p": {"electrons_per_atom": 4.6, "centre_eV": -3.38, "lower_mark_eV": -7.2, "upper_mark_eV": -0.8}}, "shares_within_0.3_eV_of_the_valence_band_top_percent": {"N 2p": 86, "O 2p": 5, "Si 3p": 2, "Ba 5d": 2, "the rest": 4}, "shares_within_0.3_eV_of_the_conduction_band_bottom_percent": {"Ba 5d": 43, "Si 3p": 10, "N 2p": 4, "Al 3p": 2, "O 2p": 1, "the rest": 40}, "shares_of_the_highest_filled_state_percent": {"N 2p": 87, "O 2p": 7, "Si 3p": 2, "Ba 5d": 1, "the rest": 3}, "shares_of_the_lowest_empty_state_percent": {"Ba 5d": 8, "Si 3p": 4, "Al 3p": 2, "N 2p": 2, "O 2p": 1, "the rest": 83}}, "ground_state": {"method": "r²SCAN", "program": "our DFT code", "energy_above_hull_meV_per_atom": 0, "magnetic_order": "none"}, "notes_on_the_results": {"notes": ["The highest energy at which Ba 5p holds most of the states is −11.89 eV, and the next band begins 2.20 eV above that.", "The rest of the states lies in shells that aren't named, such as most elements' outer s, or in no orbital, as between the atoms. At the conduction-band bottom it is so large that the named shells are a poor description. Most metals' empty p shells aren't projected on, so their neighbours' counts and shares take in part of that weight."]}, "run_times": {"this_property": ["Our DFT code, r²SCAN single point with density of states, 2 runs (16 atoms, 96 k-points, 1,053-point k-mesh for the density of states): 64 to 66 s each on 16 vCPUs (AMD EPYC).", "Of these, the runs added for the analysis of the shells (methods run: r²SCAN) used 17 vCPU-minutes.", "Of these, the runs added for the analysis of the band edges (methods run: r²SCAN) used 18 vCPU-minutes.", "A calculation may also rest on runs that weren't added for it."]}}